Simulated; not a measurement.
{"formula": "MgCrP2O7", "space_group": "P2_1/c", "property": "electric field gradients and quadrupole couplings", "method": {"name": "r²SCAN+U (U = 1 eV on Cr)", "program": "dft", "known_error": "In our tests on 74 crystals, none a known magnet or with a U, 83 quadrupole couplings lay typically 10% from the measured ones, but small ones can be far off, and in four salts with nearly degenerate d orbitals Fe's Mössbauer splittings were mostly 1.6 to 3 times too large."}, "notes": ["The gradients are for atoms at rest. Vzz is the tensor's principal value of largest size. A coupling is the size of eQVzz/h, for the isotope's tabulated quadrupole moment Q (Stone, IAEA, INDC(NDS)-0833, 2021). A site's number counts its element's sites in the structure's order.", "The gradients are those of the magnetic state, whose order, uneven filling of the orbitals or slight distortion can give a site a gradient or an asymmetry that the structure's symmetry forbids. Where it makes a site's atoms differ, the largest is given. An NQR line leaves out the hyperfine field of that order, which would split it.", "The remaining notes are on the crystal's structure and ground state.", "In our tests on oxides, the gap in r²SCAN with a U missed measured ones by 0.5 eV on average, and was about as often too wide as too narrow.", "r²SCAN+U can choose the wrong magnetic order, or give one to a crystal that really has none."], "caution": "The crystal's structure or ground state is in some doubt; see the notes after the results.", "structure": {"cell": {"a": 7.008, "b": 8.312, "c": 9.265, "beta": 109.88}, "sites": [["Mg", "4e", 0.1875, 0.0676, 0.3143], ["Cr", "4e", 0.2595, 0.0623, 0.8886], ["P", "4e", 0.0403, 0.7273, 0.9722], ["P", "4e", 0.4302, 0.7428, 0.2492], ["O", "4e", -0.0025, 0.5878, 0.8621], ["O", "4e", 0.0445, 0.6116, 0.3919], ["O", "4e", 0.1105, 0.2413, 0.4409], ["O", "4e", 0.2576, 0.6881, 0.0917], ["O", "4e", 0.3727, 0.5978, 0.7965], ["O", "4e", 0.3787, 0.2487, 0.2961], ["O", "4e", 0.4476, 0.6096, 0.3654]], "relaxed_in": "r²SCAN+U (U = 1 eV on Cr)", "starting_structure": "a calculated one from the Materials Project"}, "values": {"sites": {"Mg": {"Vzz_1e21_V_per_m2": 2.43, "asymmetry": 0.27, "Vzz_axis": "at 83° to its shortest bond (to O)", "isotope": "25Mg", "quadrupole_coupling_size_MHz": 11.7, "highest_NQR_line_MHz": 3.46}, "Cr": {"Vzz_1e21_V_per_m2": -5.64, "asymmetry": 0.49, "isotope": "53Cr", "quadrupole_coupling_size_MHz": 20.5, "highest_NQR_line_MHz": 10.6}, "P1": {"Vzz_1e21_V_per_m2": 4.9, "asymmetry": 0.55}, "P2": {"Vzz_1e21_V_per_m2": 6.49, "asymmetry": 0.28}, "O1": {"Vzz_1e21_V_per_m2": 9.37, "asymmetry": 0.24, "isotope": "17O", "quadrupole_coupling_size_MHz": 5.8, "highest_NQR_line_MHz": 1.72}, "O2": {"Vzz_1e21_V_per_m2": 9.42, "asymmetry": 0.63, "isotope": "17O", "quadrupole_coupling_size_MHz": 5.83, "highest_NQR_line_MHz": 1.64}, "O3": {"Vzz_1e21_V_per_m2": 9.37, "asymmetry": 0.32, "isotope": "17O", "quadrupole_coupling_size_MHz": 5.8, "highest_NQR_line_MHz": 1.71}, "O4": {"Vzz_1e21_V_per_m2": 14.4, "asymmetry": 0.21, "isotope": "17O", "quadrupole_coupling_size_MHz": 8.93, "highest_NQR_line_MHz": 2.66}, "O5": {"Vzz_1e21_V_per_m2": 9.05, "asymmetry": 0.29, "isotope": "17O", "quadrupole_coupling_size_MHz": 5.6, "highest_NQR_line_MHz": 1.65}, "O6": {"Vzz_1e21_V_per_m2": 9.39, "asymmetry": 0.39, "isotope": "17O", "quadrupole_coupling_size_MHz": 5.81, "highest_NQR_line_MHz": 1.7}, "O7": {"Vzz_1e21_V_per_m2": 9.68, "asymmetry": 0.6, "isotope": "17O", "quadrupole_coupling_size_MHz": 5.99, "highest_NQR_line_MHz": 1.69}}}, "ground_state": {"method": "r²SCAN+U", "program": "dft", "energy_above_hull_meV_per_atom": 39, "magnetic_order": "antiferromagnetic"}, "notes_on_the_results": {"notes": ["The remaining notes are on the crystal's structure and ground state.", "Another structure of this formula, one from the Materials Project in space group P-1, lies 28 meV per atom below the crystal.", "The electrons with a U may settle in several states, and this is the lowest that a search found in this cell."]}, "run_times": {"this_property": ["r²SCAN+U single point with electric field gradients (44 atoms, 72 k-points, spin-polarised): 1.9 min on 16 vCPUs (Intel Xeon)."]}}